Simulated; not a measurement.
{"formula": "KInPuCl5", "space_group": "P-1", "property": "electric field gradients and quadrupole couplings", "method": {"name": "r²SCAN+U (U = 1 eV on Pu)", "program": "dft", "known_error": "In our tests on 74 crystals, none a known magnet or with a U, 83 quadrupole couplings lay typically 10% from the measured ones, but small ones can be far off, and in four salts with nearly degenerate d orbitals Fe's Mössbauer splittings were mostly 1.6 to 3 times too large."}, "notes": ["The gradients are for atoms at rest. Vzz is the tensor's principal value of largest size. A coupling is the size of eQVzz/h, for the isotope's tabulated quadrupole moment Q (Stone, IAEA, INDC(NDS)-0833, 2021). A site's number counts its element's sites in the structure's order.", "Spin–orbit coupling is left out, which can move the gradients at and beside In and Pu. In our tests it moved some heavy elements' by next to nothing, and Bi's in Bi₂Se₃ by over half.", "The gradients are those of the magnetic state, whose order, uneven filling of the orbitals or slight distortion can give a site a gradient or an asymmetry that the structure's symmetry forbids. Where it makes a site's atoms differ, the largest is given. An NQR line leaves out the hyperfine field of that order, which would split it.", "The remaining notes are on the crystal's structure and ground state.", "With spin–orbit coupling a gap in r²SCAN+U is usually too narrow, so it needn't be nearer the real one than the gap without.", "r²SCAN+U can choose the wrong magnetic order, or give one to a crystal that really has none."], "caution": "Some of these results are doubtful; see the notes after them.", "values": {"sites": {"K": {"Vzz_1e21_V_per_m2": 1.14, "asymmetry": 0.17, "isotope": "39K", "quadrupole_coupling_size_MHz": 1.66, "highest_NQR_line_MHz": 0.835}, "In": {"Vzz_1e21_V_per_m2": 2.99, "asymmetry": 0.95, "isotope": "115In", "quadrupole_coupling_size_MHz": 55.8, "highest_NQR_line_MHz": 8.59}, "Pu1": {"Vzz_1e21_V_per_m2": null}, "Pu2": {"Vzz_1e21_V_per_m2": null}, "Cl1": {"Vzz_1e21_V_per_m2": -2.71, "asymmetry": 0.34, "Vzz_axis": "at 87° to its shortest bond (to Pu)", "isotope": "35Cl", "quadrupole_coupling_size_MHz": 5.35, "highest_NQR_line_MHz": 2.73}, "Cl2": {"Vzz_1e21_V_per_m2": 3.7, "asymmetry": 0.99, "isotope": "35Cl", "quadrupole_coupling_size_MHz": 7.31, "highest_NQR_line_MHz": 4.21}, "Cl3": {"Vzz_1e21_V_per_m2": 4.94, "asymmetry": 0.35, "Vzz_axis": "along c", "isotope": "35Cl", "quadrupole_coupling_size_MHz": 9.75, "highest_NQR_line_MHz": 4.97}, "Cl4": {"Vzz_1e21_V_per_m2": 3.0, "asymmetry": 0.45, "Vzz_axis": "towards a neighbouring Pu", "isotope": "35Cl", "quadrupole_coupling_size_MHz": 5.93, "highest_NQR_line_MHz": 3.06}, "Cl5": {"Vzz_1e21_V_per_m2": -3.64, "asymmetry": 0.53, "Vzz_axis": "at 86° to its shortest bond (to Pu)", "isotope": "35Cl", "quadrupole_coupling_size_MHz": 7.2, "highest_NQR_line_MHz": 3.76}}}, "structure": {"cell": {"a": 7.384, "b": 7.909, "c": 10.812, "alpha": 111.65, "beta": 90.01, "gamma": 111.13}, "sites": [["K", "2i", 0.3078, 0.6675, 0.1615], ["In", "2i", 0.3232, 0.6377, 0.6772], ["Pu", "1a", 0, 0, 0], ["Pu", "1b", 0, 0, 0.5], ["Cl", "2i", 0.0879, 0.677, 0.4254], ["Cl", "2i", 0.1071, 0.6853, 0.912], ["Cl", "2i", 0.1043, 0.0265, 0.2576], ["Cl", "2i", 0.3705, 0.2578, 0.0296], ["Cl", "2i", 0.37, 0.2624, 0.6174]], "relaxed_in": "r²SCAN+U (U = 1 eV on Pu)", "starting_structure": "a calculated one from the Alexandria database"}, "ground_state": {"method": "r²SCAN+U", "program": "dft", "energy_above_hull_meV_per_atom": 47, "magnetic_order": "ferromagnetic", "kind_of_order_is_decided_in_this_method": false}, "notes_on_the_results": {"notes": ["In 10²¹ V/m², Vzz comes out as +26.8 (asymmetry 0.46) at Pu1 and +20.9 (asymmetry 0.27) at Pu2. That isn't given as a value, since the f shell may be partly filled, and this calculation can't be relied on for which of its orbitals are filled.", "By Löwdin's projections, Cl2's p orbital along the axis of Vzz holds 1.77 electrons, and the two across it 1.87 each on average; Cl3's p orbital along the axis of Vzz holds 1.75 electrons, and the two across it 1.85 each on average; Cl5's p orbital along the axis of Vzz holds 1.88 electrons, and the two across it 1.80 each on average. These counts move charge from anions to cations, so they compare only between sites with like neighbours, and to about 0.03 electron. In our tests an imbalance of under 0.2 electron followed the gradient poorly.", "Where the asymmetry is near 1, Vzz's sign and axis say little.", "The remaining notes are on the crystal's structure and ground state.", "The ground state's moments on plutonium are the spins alone, without the orbital moments that spin–orbit coupling brings. The real moments on plutonium, and their order, may be quite different, or they may vanish.", "The magnetic order is undecided, since the lowest states are too close to rank with confidence.", "The electrons with a U may settle in several states, and this is the lowest that a search found in this cell."]}, "run_times": {"this_property": ["r²SCAN+U single point with electric field gradients (16 atoms, 80 k-points, spin-polarised): 2.7 min on 16 vCPUs (Intel Xeon).", "r²SCAN+U single point (16 atoms, 80 k-points, spin-polarised): 2.6 min on 16 vCPUs (Intel Xeon).", "Together these used 85 vCPU-minutes."]}}